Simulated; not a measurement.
{"formula": "V(BF4)2", "space_group": "C2/m", "property": "infrared spectrum", "method": {"name": "r²SCAN+U+rVV10 (U = 1 eV on V), from the harmonic vibrations at Γ and the Born charges, with those charges from Berry phases, and with the electronic permittivity in HSE06", "program": "dft", "known_error": "In our tests of r²SCAN on 200 measured infrared and Raman lines of 41 crystals, half of the frequencies were within 1.6% and nine in ten within 7%, soft ones worst, but no intensity was compared with a measurement; none of those tests was on a magnet."}, "notes": ["In our tests HSE06's electronic permittivity was 5% below the measured one in MnO, and 7 to 25% below PBEsol+U's in four oxides.", "By symmetry, the optical modes are 9Ag + 6Bg, seen in Raman spectra alone; and 6Au + 9Bu, seen in infrared spectra alone.", "Only a few kinds of bond are examined in naming a mode's motion, so it may also stretch others.", "The lines are at their harmonic, transverse frequencies. Stability away from Γ wasn't calculated. Intensities are areas, averaged over directions and for a mole of the formula as it's written. A relative one has the largest as 100, and is null where symmetry forbids the line. Brackets give the direction of the field that is absorbed. Only the main shares of the kinetic energy are given.", "The remaining notes are on the crystal's structure and ground state.", "In our tests on five chlorides and bromides, the gap in r²SCAN with a U was up to 1.5 eV too narrow. We have tested no fluoride, whose gap may be several eV too narrow.", "r²SCAN+U+rVV10 can choose the wrong magnetic order, or give one to a crystal that really has none."], "caution": "The crystal's structure or ground state is in some doubt; see the notes after the results.", "structure": {"cell": {"a": 9.36, "b": 5.703, "c": 4.84, "beta": 102.56}, "sites": [["V", "2a", 0, 0, 0], ["B", "4i", 0.1997, 0, 0.6707], ["F", "4i", 0.1616, 0, 0.3708], ["F", "4i", 0.3462, 0, 0.7625], ["F", "8j", 0.13, 0.1951, 0.7719]], "relaxed_in": "r²SCAN+U+rVV10 (U = 1 eV on V)", "starting_structure": "a calculated one from the Alexandria database"}, "values": {"infrared_active_lines": 15, "strongest_line_cm-1": 974, "its_intensity_km_per_mol": 1568, "total_intensity_km_per_mol": 4351, "highest_polar_longitudinal_frequency_cm-1": 1330, "lines": [{"frequency_cm-1": 90, "symmetry": "Bg", "relative_intensity": null, "raman_active": true, "kinetic_energy": "F 97%", "motion": "turns BF₄ groups"}, {"frequency_cm-1": 96, "symmetry": "Au (∥ b)", "relative_intensity": 1, "raman_active": false, "kinetic_energy": "F 63%, V 35%"}, {"frequency_cm-1": 102, "symmetry": "Ag", "relative_intensity": null, "raman_active": true, "kinetic_energy": "F 96%", "motion": "turns BF₄ groups"}, {"frequency_cm-1": 133, "symmetry": "Bg", "relative_intensity": null, "raman_active": true, "kinetic_energy": "F 91%", "motion": "shifts BF₄ groups"}, {"frequency_cm-1": 137, "symmetry": "Au (∥ b)", "relative_intensity": 0, "raman_active": false, "kinetic_energy": "F 95%", "motion": "turns BF₄ groups"}, {"frequency_cm-1": 157, "symmetry": "Bu (⊥ b)", "relative_intensity": 0, "raman_active": false, "kinetic_energy": "F 95%", "motion": "turns BF₄ groups"}, {"frequency_cm-1": 183, "symmetry": "Ag", "relative_intensity": null, "raman_active": true, "kinetic_energy": "F 91%", "motion": "shifts BF₄ groups"}, {"frequency_cm-1": 202, "symmetry": "Ag", "relative_intensity": null, "raman_active": true, "kinetic_energy": "F 89%", "motion": "shifts BF₄ groups"}, {"frequency_cm-1": 242, "symmetry": "Bg", "relative_intensity": null, "raman_active": true, "kinetic_energy": "F 95%", "motion": "turns BF₄ groups"}, {"frequency_cm-1": 281, "symmetry": "Bu (⊥ b)", "relative_intensity": 11, "raman_active": false, "kinetic_energy": "V 64%, F 36%"}, {"frequency_cm-1": 306, "symmetry": "Au (∥ b)", "relative_intensity": 0, "raman_active": false, "kinetic_energy": "F 59%, V 35%", "motion": "stretches V–F"}, {"frequency_cm-1": 318, "symmetry": "Bu (⊥ b)", "relative_intensity": 9, "raman_active": false, "kinetic_energy": "V 70%, F 28%", "motion": "stretches V–F"}, {"frequency_cm-1": 322, "symmetry": "Bg", "relative_intensity": null, "raman_active": true, "kinetic_energy": "F 100%", "motion": "bends BF₄ groups"}, {"frequency_cm-1": 341, "symmetry": "Au (∥ b)", "relative_intensity": 0, "raman_active": false, "kinetic_energy": "F 99%", "motion": "bends BF₄ groups"}, {"frequency_cm-1": 409, "symmetry": "Ag", "relative_intensity": null, "raman_active": true, "kinetic_energy": "F 99%", "motion": "bends BF₄ groups"}, {"frequency_cm-1": 441, "symmetry": "Bu (⊥ b)", "relative_intensity": 9, "raman_active": false, "kinetic_energy": "F 88%", "motion": "bends BF₄ groups"}, {"frequency_cm-1": 497, "symmetry": "Au (∥ b)", "relative_intensity": 2, "raman_active": false, "kinetic_energy": "F 94%", "motion": "bends BF₄ groups"}, {"frequency_cm-1": 501, "symmetry": "Bu (⊥ b)", "relative_intensity": 2, "raman_active": false, "kinetic_energy": "F 89%", "motion": "bends BF₄ groups"}, {"frequency_cm-1": 509, "symmetry": "Bg", "relative_intensity": null, "raman_active": true, "kinetic_energy": "F 96%", "motion": "bends BF₄ groups"}, {"frequency_cm-1": 514, "symmetry": "Ag", "relative_intensity": null, "raman_active": true, "kinetic_energy": "F 91%", "motion": "bends BF₄ groups"}, {"frequency_cm-1": 576, "symmetry": "Bu (⊥ b)", "relative_intensity": 4, "raman_active": false, "kinetic_energy": "F 90%", "motion": "bends BF₄ groups"}, {"frequency_cm-1": 585, "symmetry": "Ag", "relative_intensity": null, "raman_active": true, "kinetic_energy": "F 94%", "motion": "bends BF₄ groups"}, {"frequency_cm-1": 767, "symmetry": "Bu (⊥ b)", "relative_intensity": 4, "raman_active": false, "kinetic_energy": "F 98%", "motion": "stretches B–F symmetrically"}, {"frequency_cm-1": 771, "symmetry": "Ag", "relative_intensity": null, "raman_active": true, "kinetic_energy": "F 98%", "motion": "stretches B–F symmetrically"}, {"frequency_cm-1": 928, "symmetry": "Au (∥ b)", "relative_intensity": 55, "raman_active": false, "kinetic_energy": "B 77%, F 22%", "motion": "stretches B–F antisymmetrically"}, {"frequency_cm-1": 959, "symmetry": "Bg", "relative_intensity": null, "raman_active": true, "kinetic_energy": "B 79%, F 21%", "motion": "stretches B–F antisymmetrically"}, {"frequency_cm-1": 969, "symmetry": "Ag", "relative_intensity": null, "raman_active": true, "kinetic_energy": "B 82%, F 18%", "motion": "stretches B–F antisymmetrically"}, {"frequency_cm-1": 974, "symmetry": "Bu (⊥ b)", "relative_intensity": 100, "raman_active": false, "kinetic_energy": "B 82%, F 17%", "motion": "stretches B–F antisymmetrically"}, {"frequency_cm-1": 1210, "symmetry": "Ag", "relative_intensity": null, "raman_active": true, "kinetic_energy": "B 76%, F 24%", "motion": "stretches B–F antisymmetrically"}, {"frequency_cm-1": 1225, "symmetry": "Bu (⊥ b)", "relative_intensity": 79, "raman_active": false, "kinetic_energy": "B 76%, F 24%", "motion": "stretches B–F antisymmetrically"}]}, "ground_state": {"method": "r²SCAN+U+rVV10", "program": "dft", "energy_above_hull_meV_per_atom": 37, "magnetic_order": "ferromagnetic", "kind_of_order_is_decided_in_this_method": false}, "notes_on_the_results": {"notes": ["The Born charges, as means over directions and each element's atoms, are 2.14 for V, 2.33 for B and −0.85 for F. A line's dipole needn't follow from the mean Born charges, since their principal values run from 1.54 to 2.68 for V and from −1.79 to −0.46 for F.", "The remaining notes are on the crystal's structure and ground state.", "The crystal's relaxation moved far from the starting structure.", "The crystal lies 37 meV per atom above another structure of this formula, one built by analogy with a form of HgB₂F₈, in space group C2/c.", "The magnetic order is undecided, since the lowest states are too close to rank with confidence."]}, "run_times": {"this_property": ["r²SCAN+U+rVV10 finite-difference Γ-point phonons with their ground state (11 atoms, 72 k-points, spin-polarised): 99 s on 16 vCPUs (Intel Xeon).", "r²SCAN+U+rVV10 single point with Berry-phase polarisation, 8 runs (11 atoms, 5×5×5 k-mesh, spin-polarised): 9 to 12 s each on 4 vCPUs (AMD EPYC), summing to 93 s.", "r²SCAN+U+rVV10 single point with Berry-phase polarisation, 13 runs (11 atoms, 5×5×5 k-mesh, spin-polarised): 5 to 17 s each on 16 vCPUs, summing to 2.6 min.", "HSE06 single point (11 atoms, 24 k-points, spin-polarised): 13 s on 16 vCPUs (Intel Xeon).", "HSE06 DFPT permittivity and Born charges with their ground state (11 atoms, 24 k-points, further k-points of its own for the field's response, spin-polarised): 99 s on 16 vCPUs (Intel Xeon).", "Together these used 1.7 vCPU-hours."]}}